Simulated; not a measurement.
{"formula": "OsSbSe", "space_group": "P2_1/c", "property": "phonon spectrum", "method": {"name": "harmonic phonons by finite displacements in r²SCAN", "program": "The DFT code for the forces and phonopy 4.13 for the interpolation, with our own scripts for the force constants and sums", "known_error": "In our tests of r²SCAN on insulators without moments, the highest optical frequency at Γ, without any longitudinal shift, was typically 1.3% from the measured one (91 crystals) and the entropy at 298 K 1.2% (62), with nine in ten within about 6 and 4%, but one soft polar mode was 30% too low."}, "notes": ["The force constants are from frozen waves at 8 distinct wavevectors, on a superlattice that is at least 12 Å across.", "The LO–TO splitting is from Born charges and ε∞ found by perturbation theory with r²SCAN.", "The optical frequencies at Γ are without the shift of the longitudinal modes.", "The sums over the modes are given whether or not the crystal survives to each temperature, and leave out anharmonicity and thermal expansion.", "An instability between the calculated wavevectors could be missed, as could a weak one to a uniform strain.", "The Debye temperature is that of a Debye spectrum with the same mean frequency, and can lie far from the usual one, which rests on the sound waves.", "The dispersion's lines are in the reciprocal axes of the conventional cell, and run from Γ up to the wave that doubles the primitive cell. A point with * is interpolated, which is least sure for the lowest branches, and can make a real mode imaginary. At ζ = 0 the longitudinal modes have their shift for that direction.", "Wavevectors q are in the reciprocal axes of the conventional cell.", "The values leave out spin–orbit coupling.", "The remaining notes are on the crystal's structure and ground state.", "The gap in r²SCAN is typically 20 to 30% too narrow, by our tests.", "With spin–orbit coupling a gap in r²SCAN is usually too narrow, so it needn't be nearer the real one than the gap without."], "structure": {"cell": {"a": 6.414, "b": 6.338, "c": 6.454, "beta": 112.8}, "sites": [["Os", "4e", 0.2131, 0.0053, 0.2001], ["Sb", "4e", 0.3553, 0.635, 0.121], ["Se", "4e", 0.1502, 0.1331, 0.8175]], "relaxed_in": "r²SCAN", "starting_structure": "a calculated one from the Materials Project"}, "values": {"has_imaginary_modes": false, "highest_frequency_cm-1": 285, "optical_frequencies_at_gamma_cm-1": [99, 102, 113, 120, 120, 127, 152, 153, 154, 158, 159, 164, 171, 180, 183, 184, 185, 192, 199, 200, 208, 213, 214, 217, 217, 218, 219, 221, 236, 252, 271, 273, 279], "highest_longitudinal_frequency_at_gamma_cm-1": 285, "frequencies_at_zone_boundary_cm-1": {"q = (1/2, 0, 0)": [65, 74, 79, 79, 121, 126, 130, 133, 133, 137, 142, 145, 147, 153, 153, 155, 175, 180, 188, 199, 200, 200, 204, 206, 211, 216, 216, 223, 223, 229, 233, 233, 255, 273, 275, 278], "q = (0, 1/2, 0)": [69, 69, 81, 81, 119, 119, 121, 121, 128, 128, 137, 137, 157, 157, 168, 168, 173, 173, 190, 190, 195, 195, 209, 209, 213, 213, 219, 219, 228, 228, 231, 231, 266, 266, 277, 277], "q = (0, 0, 1/2)": [72, 72, 76, 76, 124, 124, 127, 127, 131, 131, 145, 145, 154, 154, 159, 159, 180, 180, 194, 194, 199, 199, 206, 206, 209, 209, 218, 218, 227, 227, 234, 234, 262, 262, 277, 277], "q = (1/2, 0, 1/2)": [84, 84, 95, 95, 114, 114, 123, 123, 134, 134, 146, 146, 150, 150, 165, 165, 171, 171, 189, 189, 197, 197, 202, 202, 214, 214, 216, 216, 223, 223, 235, 235, 264, 264, 280, 280], "q = (1/2, 1/2, 1/2)": [88, 88, 96, 96, 119, 119, 121, 121, 133, 133, 149, 149, 153, 153, 162, 162, 179, 179, 185, 185, 194, 194, 210, 210, 211, 211, 217, 217, 225, 225, 236, 236, 267, 267, 275, 275], "q = (1/2, 1/2, 0)": [96, 96, 104, 104, 112, 112, 118, 118, 131, 131, 135, 135, 150, 150, 158, 158, 179, 179, 188, 188, 203, 203, 211, 211, 216, 216, 220, 220, 224, 224, 233, 233, 266, 266, 275, 275], "q = (0, 1/2, 1/2)": [98, 98, 101, 101, 113, 113, 116, 116, 131, 131, 140, 140, 147, 147, 161, 161, 181, 181, 191, 191, 205, 205, 205, 205, 211, 211, 215, 215, 233, 233, 234, 234, 268, 268, 272, 272]}, "dispersion_cm-1": {"(ζ, 0, 0)": {"ζ = 0": [0, 0, 0, 99, 102, 113, 120, 120, 127, 152, 154, 156, 158, 160, 164, 171, 181, 183, 184, 186, 192, 199, 208, 212, 213, 217, 217, 217, 218, 221, 235, 236, 252, 271, 279, 280], "ζ = 1/4*": [38, 40, 72, 96, 101, 116, 119, 125, 130, 148, 148, 151, 157, 159, 167, 169, 172, 173, 187, 193, 198, 198, 207, 211, 211, 216, 217, 219, 222, 223, 234, 235, 254, 271, 278, 279], "ζ = 1/2": [65, 74, 79, 79, 121, 126, 130, 133, 133, 137, 142, 145, 147, 153, 153, 155, 175, 180, 188, 199, 200, 200, 204, 206, 211, 216, 216, 223, 223, 229, 233, 233, 255, 273, 275, 278]}, "(0, ζ, 0)": {"ζ = 0": [0, 0, 0, 99, 102, 113, 120, 120, 131, 153, 154, 157, 158, 159, 164, 171, 181, 183, 184, 185, 199, 199, 203, 208, 213, 214, 217, 217, 219, 221, 228, 236, 252, 273, 279, 279], "ζ = 1/4*": [34, 45, 68, 98, 104, 108, 118, 122, 124, 146, 147, 153, 157, 160, 169, 170, 174, 177, 185, 190, 195, 197, 206, 212, 213, 213, 216, 217, 224, 226, 229, 233, 257, 272, 278, 278], "ζ = 1/2": [69, 69, 81, 81, 119, 119, 121, 121, 128, 128, 137, 137, 157, 157, 168, 168, 173, 173, 190, 190, 195, 195, 209, 209, 213, 213, 219, 219, 228, 228, 231, 231, 266, 266, 277, 277]}, "(0, 0, ζ)": {"ζ = 0": [0, 0, 0, 99, 102, 113, 120, 120, 127, 152, 154, 155, 158, 161, 164, 171, 181, 183, 184, 190, 192, 199, 207, 208, 213, 217, 217, 218, 219, 221, 236, 237, 252, 271, 276, 279], "ζ = 1/4*": [40, 40, 70, 94, 98, 118, 121, 121, 132, 141, 153, 153, 158, 158, 167, 169, 174, 176, 192, 193, 194, 201, 203, 208, 212, 213, 216, 219, 224, 225, 234, 235, 255, 268, 277, 279], "ζ = 1/2": [72, 72, 76, 76, 124, 124, 127, 127, 131, 131, 145, 145, 154, 154, 159, 159, 180, 180, 194, 194, 199, 199, 206, 206, 209, 209, 218, 218, 227, 227, 234, 234, 262, 262, 277, 277]}}, "density_of_states": {"bin_width_cm-1": 20, "percent_of_modes": [0, 0, 1, 2, 6, 8, 11, 11, 9, 10, 18, 12, 1, 10, 0]}, "mean_frequency_cm-1": 178, "mean_frequency_by_element_cm-1": {"Os": 158, "Sb": 163, "Se": 211}, "debye_temperature_of_the_mean_frequency_K": 341, "widest_gap_cm-1": 8, "branch_groups": [{"branches": 32, "range_cm-1": [0, 244], "kinetic_energy_percent": {"Sb": 37, "Os": 36, "Se": 27}}, {"branches": 4, "range_cm-1": [252, 285], "kinetic_energy_percent": {"Se": 82, "Os": 15}}], "zero_point_energy_meV_per_atom": 33.0, "vibrational_free_energy_meV_per_atom": {"50 K": 33, "100 K": 30, "200 K": 13, "298 K": -14, "600 K": -141, "1000 K": -368}, "vibrational_entropy_J_per_K_mol_atoms": {"50 K": 2.1, "100 K": 9.2, "200 K": 22.1, "298 K": 31.1, "600 K": 48.0, "1000 K": 60.6}, "isochoric_heat_capacity_J_per_K_mol_atoms": {"50 K": 5.5, "100 K": 14.9, "200 K": 21.6, "298 K": 23.3, "600 K": 24.5, "1000 K": 24.8}, "isochoric_specific_heat_at_298_K_J_per_g_K": 0.179, "mean_on_site_force_constant_N_per_m": {"Os": 312, "Sb": 207, "Se": 221}, "rms_displacement_along_one_axis_at_298_K_Å": {"Os": 0.051, "Sb": 0.059, "Se": 0.058}, "rms_displacement_along_one_axis_at_0_K_Å": {"Os": 0.025, "Sb": 0.031, "Se": 0.034}, "rms_displacement_by_axis_at_298_K_Å": {"Os": {"a": 0.051, "b": 0.05, "c": 0.051}, "Sb": {"a": 0.06, "b": 0.058, "c": 0.06}, "Se": {"a": 0.058, "b": 0.057, "c": 0.058}}}, "ground_state": {"method": "r²SCAN", "program": "dft", "energy_above_hull_meV_per_atom": 0, "magnetic_order": "none"}, "notes_on_the_results": {"notes": ["The zone's boundary is listed only where a wave doubles the cell. The softest mode there has 51% of its kinetic energy on Os, 25% on Se and 24% on Sb, and moves the atoms mostly along c."]}, "run_times": {"this_property": ["r²SCAN single point (12 atoms, 128 k-points): 19 s on 4 vCPUs (AMD EPYC).", "r²SCAN single point, 81 runs: from 13 s (12 atoms, 128 k-points) to 42 s (24 atoms, 64 k-points) on 16 vCPUs (AMD EPYC), summing to 38 min.", "r²SCAN DFPT permittivity and Born charges with their ground state (12 atoms, 96 k-points, further k-points of its own for the field's response): 62 s on 16 vCPUs (AMD EPYC).", "phonopy, phonon spectrum and thermal properties from given force constants (12 atoms): 3 s on 4 vCPUs (AMD EPYC).", "phonopy, phonon density of states from given force constants (12 atoms): 2 s on 4 vCPUs (AMD EPYC).", "phonopy, phonon dispersion from given force constants (12 atoms): 2 s on 4 vCPUs (AMD EPYC).", "Together these used 11 vCPU-hours."]}}